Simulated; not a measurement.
{"property": "capture of carriers at a defect's level", "host": "Hf₀.₅Zr₀.₅O₂ in hafnia's polar orthorhombic form, with Hf and Zr in alternate (001) planes", "formula": "HfZrO4", "space_group": "Pc", "defect": "Si on a site of Hf next to W on a site of Hf", "symbol": "Si_Hf–W_Hf", "level": "(+2/+1)", "series": ["Capture at the levels of Si_Hf–W_Hf in Hf₀.₅Zr₀.₅O₂ in hafnia's polar orthorhombic form, with Hf and Zr in alternate (001) planes", "Capture at the (+2/+1) level of Si_Hf in Hf₀.₅Zr₀.₅O₂ in hafnia's polar orthorhombic form, with Hf and Zr in alternate (001) planes, alone and with a neighbouring defect", "Capture at the (+2/+1) level of W_Hf in Hf₀.₅Zr₀.₅O₂ in hafnia's polar orthorhombic form, with Hf and Zr in alternate (001) planes, alone and with a neighbouring defect"], "method": "Every value is calculated by DFT, and not measured, in our plane-wave PAW DFT code. Each is under its method's name: the screened hybrid HSE06; DD-r²SCAN, which is r²SCAN with a share of 1/ε∞ = 0.205 of unscreened exact exchange; the middle-range hybrid HISS; or plain r²SCAN, whose gap is too narrow. The cell has 144 sites, on r²SCAN's lattice, with one mean-value k-point and smooth cutoffs centred on 510 eV (HSE06 and HISS) and 540 eV (DD-r²SCAN and r²SCAN). Each charge's start came from a search of many sites, shapes and spins in r²SCAN and HSE06, on an earlier build. HSE06 relaxed those starts. To find two states that a downhill path joins, one charge's structure is then given the other charge and relaxed. Each method relaxed both states at those spins, and followed each along the line through the minima, with closed shells kept unpolarised. Lower electronic states were searched for at both minima's structures, and not at the other points. The points take a looser SCF tolerance than the default, which moved a test's energy by under 0.2 meV. Where the carrier leaves its orbital on the defect, the difference of the two curves is extended as a straight line. Levels have Kumagai and Oba's correction (Phys. Rev. B 89, 195205), and count from that method's own band edges. The ions beyond the cell are added, as a second vibration that a point charge displaces, to the relaxation energies, Huang–Rhys factors, light, barriers and cross-sections. Cross-sections follow Alkauskas, Yan and Van de Walle (Phys. Rev. B 90, 075202), on each method's anharmonic curves. All take HSE06's electron–phonon coupling with the bands within 26 meV of the edge, uncorrected for the cell's charge, and a point charge's Sommerfeld factor at HSE06's harmonic mean mass. That analysis is by our own code. There is no spin–orbit coupling, dispersion term, vibrational entropy or narrowing of the gap by vibrations.", "lab_check": {"result": "This kind missed most of the marks that were set before it was compared with measurements. Only its levels passed. The figures are HSE06's, mostly for Si, Ge and GaN, and no gate oxide or silicon nitride was checked.", "levels": "Passed in HSE06 and DD-r²SCAN, and missed in the other two. 55 of 57 were found, and missed by 0.13 eV on average (10% of the gap), and by up to 0.67. DD-r²SCAN's missed by 0.13, HISS's by 0.18 and r²SCAN's by 0.28. Differences within a host missed by 0.14 eV, which is 90% of their mean size, though those over 0.2 eV had the right sign in 93% of pairs. The only three in oxides (Ga₂O₃ and ZnO) were all about 0.4 eV too shallow (34 to 71% of their depth). HSE06's gaps of GaN and AlN are 8% too narrow, and the other hybrids' 5 to 16% too wide. Oxides' gaps may be further off.", "relaxation_energies": "Missed. 20 were too large by 0.17 eV on average (53% of the measured mean), as an offset and not a factor, and the other hybrids' were larger still. In GaN about 0.07 eV of that comes from how the measured ones are defined. Changes within a host were good to 28%, and those over 0.1 eV had the right sign in 96% of pairs. Ten phonon energies were 37% too low, largely as they leave out the ions beyond the cell.", "light": "Missed. All 16 energies were too low, by 0.45 eV on average (17%; DD-r²SCAN's missed by 12% and HISS's by 11%) and by up to 1.3 in ZnO, though changes over 0.2 eV within a host all had the right sign. Ten widths in GaN were within 11% on average, but their order was unreliable.", "cross_sections": "Missed badly. 30 of 44 got a value. The 16 that release under three times their relaxation energy were off by a median factor of 10, and by up to 10⁵. The other 14 were off by a median factor of about 6,000, and by up to 10¹⁰ or more, nearly all too low, as were all 7 at attractive centres.", "barriers": "Missed. The cross-sections' own had a value for only 11, which missed by 0.02 eV on average, or as much as their size. Of the 16 classical barriers on the curves, 8 were under 0.1 eV, and the rest were 0.12 to 2.3 eV. So a high barrier or a small cross-section here doesn't show that the real capture is slow."}, "known_error": "A random sample, of 69 levels of 25 defects, was repeated in HSE06 in a cell about twice as large, at one k-point. In gaps over 2 eV the levels moved by 0.3% of the gap on average, the relaxation energies by 1.5% of their mean and the barriers by 5% of theirs. In narrower gaps those were 1.3%, 7% and 27%, the last mostly in a few cases. Cross-sections typically moved under twofold, but at worst by over 10⁵ (in Ge). By the later, fuller set of those repeats, about one in nine distances between the minima, and one in seven Huang–Rhys factors, moved by 10% or more. Searching 26 crossings in all coordinates changed their barriers by about 20% of their mean, and lowered 5 by over 0.1 eV. In a small cell, VASP's HSE06 repeated 172 sums of the two relaxation energies to 0.3% of their mean in the wider gaps, and to 0.5% in the narrower. In one more it ended in another electronic state, and was 55% higher. A barrier that rests on an extended curve is rough. Searching 61 defects again, with three times the random moves, found a lower state at 7 of their 183 stable charges (4%).", "definitions": "Q is the mass-weighted distance along the straight line from the higher charge's minimum (x = 0) to the lower's (x = 1). A charge's relaxation energy is its energy at the other's structure above its own minimum. Its phonon energy is from the cell's curvature along Q about that minimum, and its Huang–Rhys factor counts the phonons in its relaxation. A barrier on the curves is the least classical energy at which the two states meet, with the carrier at its band's edge. Tunnelling or a crossing off the line can make a real activation energy far lower, and a repulsive centre's field adds to it. Marcus's is (released − λ)²/4λ, for the mean relaxation energy λ, where the two are within twofold. A capture is inverted if it releases more than the final charge's relaxation energy. Light's energies are vertical ones, between the level and that band's edge. They're given where they lie in the gap and both charges keep the carrier on the defect, and don't show that it glows. A width is at half height, for a Gaussian. It takes one vibration along the line for all those in the cell, and so is narrower than they would give wherever soft and stiff ones both take part. A cross-section is for direct capture by many phonons alone, into one final structure, and is the coefficient over √(3kT/m), with the density-of-states mass. It leaves out capture through excited or hydrogen-like states, other vibrations, Auger capture and light, so a real one can be far larger. The carrier is taken to be in its band, though many oxides trap holes by themselves. A host's atom between the sites, with an empty site beside it, has sometimes just swung aside by about 1 Å, with its bonds whole. A small v is a vacancy.", "notes_with_values_in_HSE06_unless_they_name_another_method": ["In this host HSE06 traps a hole with no defect, about 0.35 eV from its band's edge. So a defect binds one only by as much as its level is deeper than that."], "band_gap_eV": {"HSE06": 5.62, "DD-r²SCAN": 6.33, "HISS": 6.49, "r²SCAN": 4.47}, "level_above_valence_band_eV": {"HSE06": 3.28, "DD-r²SCAN": 3.55, "HISS": 3.64, "r²SCAN": 2.67}, "distance_between_the_minima_u½Å": {"HSE06": 1.82, "DD-r²SCAN": 1.92, "HISS": 2.1, "r²SCAN": 1.66}, "longest_move_of_an_atom_Å": {"HSE06": 0.15, "DD-r²SCAN": 0.15, "HISS": 0.15, "r²SCAN": 0.15}, "part_of_each_relaxation_energy_from_ions_beyond_the_cell_eV": 0.29, "states": [{"charge": 2, "net_spin_μB": 0, "structure_in_HSE06": "One Si lies 0.65 Å from a 7-fold site of Hf, with 4 O at 1.64 to 1.69 Å. One W lies on a 7-fold site of Hf, with 7 O at 1.84 to 2.26 Å. Those two atoms are 4.14 Å apart.", "relaxation_energy_eV": {"HSE06": 0.97, "DD-r²SCAN": 1.01, "HISS": 1.07, "r²SCAN": 0.87}, "phonon_energy_meV": {"HSE06": 42, "DD-r²SCAN": 42, "HISS": 40, "r²SCAN": 43}, "Huang_Rhys_factor": {"HSE06": 20.0, "DD-r²SCAN": 21.0, "HISS": 23.0, "r²SCAN": 17.0}}, {"charge": 1, "net_spin_μB": 1, "structure_in_HSE06": "One Si lies 0.65 Å from a 7-fold site of Hf, with 4 O at 1.64 to 1.69 Å. One W lies on a 7-fold site of Hf, with 7 O at 1.87 to 2.36 Å. Those two atoms are 4.15 Å apart.", "relaxation_energy_eV": {"HSE06": 0.99, "DD-r²SCAN": 1.03, "HISS": 1.09, "r²SCAN": 0.88}, "phonon_energy_meV": {"HSE06": 42, "DD-r²SCAN": 41, "HISS": 39, "r²SCAN": 43}, "Huang_Rhys_factor": {"HSE06": 20.0, "DD-r²SCAN": 22.0, "HISS": 24.0, "r²SCAN": 17.0}}], "electron_capture": {"reaction": "Si_Hf–W_Hf(+2) + e⁻ → Si_Hf–W_Hf(+1)", "centre": "attractive", "energy_released_eV": {"HSE06": 2.34, "DD-r²SCAN": 2.78, "HISS": 2.86, "r²SCAN": 1.8}, "barrier_rests_on_an_extended_curve_in": "HSE06, DD-r²SCAN and HISS", "barrier_on_the_curves_eV": {"HSE06": 0.49, "DD-r²SCAN": 0.8, "HISS": 0.76, "r²SCAN": 0.27}, "Marcus's_barrier_eV": {"HSE06": 0.47, "DD-r²SCAN": 0.76, "HISS": 0.73, "r²SCAN": 0.24}, "emitted_light_eV": {"HSE06": 1.35, "DD-r²SCAN": 1.75, "HISS": 1.77, "r²SCAN": 0.92}, "its_width_at_0_K_eV": {"HSE06": 0.54, "DD-r²SCAN": 0.55, "HISS": 0.55, "r²SCAN": 0.52}, "absorbed_light_that_frees_the_carrier_eV": {"HSE06": 3.31, "DD-r²SCAN": 3.79, "HISS": 3.93, "r²SCAN": 2.67}, "doubts_on_the_cross_section": "With the coupling at Si_Hf–W_Hf(+2) instead, HSE06 gives 1.3e-19 cm². An attractive centre often captures much faster through its hydrogen-like states.", "direct_multiphonon_cross_section_at_300_K_cm²": {"HSE06": 2.4e-18, "DD-r²SCAN": 9.4e-21, "HISS": 1.3e-20, "r²SCAN": 1.9e-16}, "its_range_among_the_hybrids_in_decades": 2.4, "in_HSE06": {"coupling_eV_per_u½Å": 0.016, "coupling_taken_at": "Si_Hf–W_Hf(+1)", "Sommerfeld_factor_at_300_K": 18.0, "coefficient_at_300_K_cm³_per_s": 2.1e-11, "cross_section_cm²": {"150 K": 1.2e-18, "450 K": 7.9e-18}, "its_activation_energy_near_300_K_eV": 0.06}}, "hole_capture": {"reaction": "Si_Hf–W_Hf(+1) + h⁺ → Si_Hf–W_Hf(+2)", "centre": "repulsive", "energy_released_eV": {"HSE06": 3.28, "DD-r²SCAN": 3.55, "HISS": 3.64, "r²SCAN": 2.67}, "barrier_on_the_curves_eV": {"HSE06": 1.63, "DD-r²SCAN": 1.92, "HISS": 1.83, "r²SCAN": 1.06}, "Marcus's_barrier_eV": {"HSE06": 1.34, "DD-r²SCAN": 1.58, "HISS": 1.5, "r²SCAN": 0.92}, "emitted_light_eV": {"HSE06": 2.31, "DD-r²SCAN": 2.55, "HISS": 2.56, "r²SCAN": 1.8}, "its_width_at_0_K_eV": {"HSE06": 0.53, "DD-r²SCAN": 0.53, "HISS": 0.54, "r²SCAN": 0.51}, "absorbed_light_that_frees_the_carrier_eV": {"HSE06": 4.27, "DD-r²SCAN": 4.58, "HISS": 4.73, "r²SCAN": 3.55}, "doubts_on_the_cross_section": "In HSE06 the capture releases over three times its relaxation energy, where one vibration gives far too little, and other routes usually take over.", "direct_multiphonon_cross_section_at_300_K_cm²": {"HSE06": "under 1e-24", "DD-r²SCAN": "under 1e-24", "HISS": "under 1e-24", "r²SCAN": "under 1e-24"}, "in_HSE06": {"coupling_eV_per_u½Å": 0.013, "coupling_taken_at": "Si_Hf–W_Hf(+2)", "Sommerfeld_factor_at_300_K": 0.016}}, "agreement_between_methods": {"the_level_lies": {"in the gap's upper half": "HSE06, DD-r²SCAN, HISS and r²SCAN"}, "the_lower_barrier_on_the_curves_is": {"the electron's": "HSE06, DD-r²SCAN, HISS and r²SCAN"}, "the_electron's_capture_is": {"inverted": "HSE06, DD-r²SCAN, HISS and r²SCAN"}, "the_hole's_capture_is": {"inverted": "HSE06, DD-r²SCAN, HISS and r²SCAN"}, "range_of_λ_among_the_hybrids_as_percent_of_its_mean": 10}, "atoms_in_HSE06": {"orbital_that_takes_the_carrier": "By Löwdin's projections at x = 0.5 and one k-point, which can make like atoms differ, it has 67% on W1 (mostly d) and 8% on O6 (mostly p), and 2% on the half of the atoms that is furthest from the defect.", "bonds_and_near_distances_that_change_most_Å_from_+2_to_+1": ["Zr1–O6 2.393 → 2.218", "O6–W1 1.843 → 1.967", "Hf1–O6 2.301 → 2.186", "O7–Zr2 2.366 → 2.264", "O11–W1 2.263 → 2.364", "O7–W1 1.938 → 2.034"], "columns": "atom | place at x = 0, in Å from the defect's middle | move to x = 1, in Å | moments at x = 0 and 1, in μB | Bader charges likewise", "nearest_atoms": ["Si1 | 1.51 1.41 -0.11 | 0.00 0.00 0.00 | 0.00 0.00 | 3.28 3.28", "W1 | -1.51 -1.41 0.11 | 0.03 -0.04 0.02 | 0.00 0.76 | 3.25 2.91", "O1 | 0.33 2.37 -0.70 | 0.00 0.00 0.00 | 0.00 0.00 | -1.56 -1.56", "O2 | 2.92 2.06 -0.71 | 0.00 0.00 0.00 | 0.00 0.00 | -1.53 -1.53", "O3 | 1.67 1.83 1.51 | 0.00 0.01 0.00 | 0.00 0.00 | -1.55 -1.55", "O4 | 1.77 0.02 -1.04 | 0.00 0.00 0.01 | 0.00 0.00 | -1.53 -1.54", "O5 | -0.80 -0.42 -1.27 | 0.00 -0.03 -0.03 | 0.00 0.01 | -1.18 -1.21", "O6 | -2.33 -2.93 -0.54 | -0.07 -0.08 -0.11 | 0.00 0.05 | -1.22 -1.32", "O7 | -2.81 -0.56 1.28 | -0.07 0.00 0.04 | 0.00 0.03 | -1.29 -1.33", "O8 | -1.00 -2.46 1.75 | 0.02 -0.01 0.00 | 0.00 0.00 | -1.30 -1.31", "O9 | -0.34 -0.19 1.23 | -0.02 0.04 0.07 | 0.00 0.03 | -1.28 -1.29", "O10 | 0.20 -2.41 -0.52 | 0.00 -0.06 -0.06 | 0.00 0.02 | -1.31 -1.32", "O11 | -3.17 -0.47 -1.12 | -0.03 0.04 -0.03 | 0.00 0.01 | -1.32 -1.33", "O12 | 2.52 -0.57 1.43 | 0.00 0.01 0.00 | 0.00 0.00 | -1.34 -1.34", "Zr1 | -1.76 -4.16 -2.51 | -0.02 0.03 0.05 | 0.00 0.01 | 2.74 2.74", "Hf1 | -4.17 -4.14 0.12 | 0.04 0.02 -0.03 | 0.00 0.01 | 2.79 2.78", "Zr2 | -4.49 -1.51 2.65 | 0.01 0.02 -0.02 | 0.00 0.01 | 2.75 2.75"]}, "curves_in_HSE06": {"columns": "x | Q in u½Å | the cell's energy in eV above its own minimum, of Si_Hf–W_Hf(+2) | of Si_Hf–W_Hf(+1). Brackets mark a point that the curve leaves out, as one charge's electrons are changing their state there or before it, and a dash one that wasn't obtained.", "points": ["-1.79 | -3.26 | 2.618 | –", "-1.34 | -2.44 | 1.415 | –", "-0.90 | -1.64 | 0.613 | (2.485)", "-0.45 | -0.82 | 0.147 | 1.484", "0.00 | 0.00 | 0.000 | 0.709", "0.25 | 0.46 | 0.044 | 0.398", "0.50 | 0.91 | 0.174 | 0.177", "0.75 | 1.37 | 0.387 | 0.044", "1.00 | 1.82 | 0.681 | 0.000", "1.45 | 2.64 | 1.401 | 0.141", "1.92 | 3.50 | 2.444 | 0.604", "2.39 | 4.36 | 3.787 | 1.408", "2.88 | 5.25 | 5.495 | 2.613"]}, "repeats": {"HSE06_in_96_sites_at_one_k_point": {"note": "An atom ended 0.5 Å from its start.", "level_above_valence_band_eV": 3.4, "distance_u½Å": 2.31, "relaxation_energies_eV": [1.08, 1.1], "barriers_eV": {"hole": 1.51}}, "HSE06_in_312_sites_at_one_k_point": {"level_above_valence_band_eV": 3.28, "distance_u½Å": 1.95, "relaxation_energies_eV": [0.97, 0.99], "barriers_eV": {"electron": 0.49, "hole": 1.65}, "cross_sections_at_300_K_cm²": {"electron": 3.5e-18, "hole": "under 1e-24"}}}, "host_crystal": {"primitive_cell_Å": ["0.0000 5.0511 0.0000", "-0.0077 0.0000 5.0781", "5.2654 0.0000 -0.0080"], "supercell_matrix": [[-2, 1, -1], [1, -2, -1], [-1, -2, 1]], "nearest_image_Å": 12.5, "means_over_directions_in_r²SCAN": {"optical_permittivity": 4.88, "static_permittivity": 23.6, "mean_longitudinal_optical_phonon_meV": 83}, "masses_of_one_band_and_valley_in_HSE06": {"electron": {"density_of_states": 1.8, "harmonic_mean": 1.8}, "hole": {"density_of_states": 2.5, "harmonic_mean": 1.7}}}, "run_times": ["HSE06 relaxation and search for lower electronic states in our DFT code, 3 runs (144 atoms): 34 to 44 s each on one H100.", "HSE06 in our DFT code: both charges' relaxations, the points of both curves, and the searches for lower electronic states, 3 runs (96 to 312 atoms): 157 to 963 s each on one H100.", "HSE06 relaxation of the perfect supercell, and band edges in the primitive cell, in our DFT code, 2 runs (96 to 144 atoms): 12 to 24 s each on one H200.", "HSE06 electron–phonon couplings with the band edges in our DFT code, 2 runs (144 to 312 atoms): 154 to 782 s each on one H100.", "DD-r²SCAN in our DFT code: both charges' relaxations, the points of both curves, and the searches for lower electronic states (144 atoms): 289 s on one H100.", "DD-r²SCAN relaxation of the perfect supercell, and band edges in the primitive cell, in our DFT code (144 atoms): 24 s on one H200.", "HISS in our DFT code: both charges' relaxations, the points of both curves, and the searches for lower electronic states (144 atoms): 337 s on one H100.", "HISS relaxation of the perfect supercell, and band edges in the primitive cell, in our DFT code (144 atoms): 34 s on one H200.", "r²SCAN in our DFT code: both charges' relaxations, the points of both curves, and the searches for lower electronic states (144 atoms): 917 s on 32 vCPUs (Intel Xeon 6975P-C).", "r²SCAN relaxation of the perfect supercell, and band edges in the primitive cell, in our DFT code (144 atoms): 17 s on 32 vCPUs (AMD EPYC).", "HSE06 relaxation of the perfect supercell, and band edges in the primitive cell, in our DFT code (312 atoms): 29 s on one H100.", "HSE06 search for the two states' crossing in all coordinates, in our DFT code (144 atoms): 1,824 s on one H100.", "two points in the RPA on HSE06's orbitals in our DFT code, in the small cell, 2 runs (96 atoms): 231 to 462 s each on one H100."]}